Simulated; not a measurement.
{"formula": "SnF4", "space_group": "I4/mmm", "property": "relaxed structure and ground state", "method": {"name": "PBEsol", "program": "VASP 6.6.1", "in_general": "The crystal is relaxed with density functional theory in VASP, a plane-wave PAW code, using PBEsol, a GGA functional, with spin. DFT starts from a learned potential's guess (PET-MAD or PET-OMat) where that lies near the starting structure, and from the starting structure too where the guess goes far. A few collinear magnetic orders are tried wherever a moment survives, and the relaxation keeps the starting symmetry unless such an order lowers it. All this is at 0 K, for perfectly ordered crystals, without zero-point energy, spin–orbit coupling, a Hubbard U or long-range dispersion forces. VASP gives the energies, forces and stresses, and our own optimiser moves the atoms and the cell, with the stress corrected for the finite cutoff."}, "structure": {"cell": {"a": 4.105, "c": 8.174}, "sites": [["Sn", "2a", 0, 0, 0], ["F", "4c", 0, 0.5, 0], ["F", "4e", 0, 0, 0.231]], "relaxed_in": "PBEsol", "starting_structure": "a measured one from the Crystallography Open Database", "before_relaxation": {"space_group": "I4/mmm", "cell": {"a": 4.05, "c": 7.93}, "sites": [["Sn", "2a", 0, 0, 0], ["F", "4c", 0, 0.5, 0], ["F", "4e", 0, 0, 0.237]]}}, "values": {"volume_Å3_per_atom": 13.77, "density_g_per_cm3": 4.7, "formation_energy_eV_per_atom": -2.377, "band_gap_eV": 3.29, "least_direct_gap_eV": 3.53, "magnetic_order": "none"}, "measured": ["Measured at an unlisted temperature: a = 4.050 Å and c = 7.930 Å (Naturwissenschaften 49, 254, 1962; COD 1528582). The relaxed volume is 5.9% larger. In the measured cell, the relaxed fractional coordinates put every atom within 0.05 Å of its measured place."], "notes_on_the_results": {"notes": ["Relaxed SnF₄: space group I4/mmm, 5 atoms in the primitive cell, 13.77 Å³ per atom, 4.70 g/cm³", "Neighbours: Sn has 6 F (2 at 1.89 and 4 at 2.05 Å) [SnF₆ octahedron]. F1 has 2 Sn at 2.05 Å (180° apart). F2 has 1 Sn at 1.89 Å.", "The strongest bonds, judged by their lengths, form layers, and the shortest contact between those is F–F at 2.92 Å.", "Formation energy: −2.377 eV per atom, from white Sn (space group I4_1/amd; PBEsol puts this form 30 meV per atom lower than grey Sn) and F₂ molecules.", "Magnetism: no moments survive from a start with parallel spins.", "Band gap (PBEsol): 3.29 eV, indirect, from the zone-boundary point k = (0.5, 0.5, 0) to Γ. The least direct gap is 3.53 eV, at Γ. Here k is in the reciprocal axes of the conventional cell."]}, "run_times": {"this_calculation": ["VASP, PBEsol single point (5 atoms, 75 k-points, spin-polarised, light settings): 14 s on 16 vCPUs (AMD EPYC).", "The learned potential PET-OMat, finite-difference Hessian to precondition DFT's relaxation, 2 runs (5 atoms): 7 to 8 s each on 4 vCPUs (AMD EPYC).", "VASP, PBEsol relaxation, 2 runs (5 atoms): 23 s (75 k-points, 4 steps) and 31 s (288 k-points, 3 steps) on 16 vCPUs (Intel Xeon).", "VASP, PBEsol single point with band energies (5 atoms, 128 k-points, bands at 97 k-points): 25 s on 16 vCPUs (AMD EPYC).", "Together these used 26 vCPU-minutes."]}}